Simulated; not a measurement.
{"formula": "ZnAl2TeSe3", "space_group": "P1", "property": "band gap under pressure", "method": {"name": "r²SCAN+rVV10, from cells of slightly less and more volume with the shape and atoms relaxed, at 0 K", "program": "dft", "known_error": "In our tests of r²SCAN on nine mostly stiff crystals without moments, the gap's dE/d ln V was on average 1.0 eV from the measured one and its dE/dP 7 meV per GPa, though a soft crystal's error per GPa can be many times that."}, "notes": ["The slopes leave out spin–orbit coupling, which can change them.", "The remaining notes are on the crystal's structure and ground state.", "The gap in r²SCAN+rVV10 is typically 20 to 30% too narrow, by our tests."], "caution": "Some of these results are doubtful; see the notes after them.", "structure": {"cell": {"a": 5.656, "b": 5.677, "c": 6.763, "alpha": 113.44, "beta": 113.76, "gamma": 91.06}, "sites": [["Zn", "1a", 0, 0, 0], ["Al", "1a", 0.2241, 0.7376, 0.4853], ["Al", "1a", 0.4845, 0.5175, 0.0025], ["Te", "1a", 0.618, 0.1393, 0.7199], ["Se", "1a", 0.1069, 0.6142, 0.7402], ["Se", "1a", 0.377, 0.3851, 0.2583], ["Se", "1a", 0.8605, 0.882, 0.2575]], "relaxed_in": "r²SCAN+rVV10", "starting_structure": "a calculated one from the Open Quantum Materials Database"}, "values": {"gap_slope_with_pressure_meV_per_GPa": null, "gap_slope_with_log_volume_eV": null, "least_direct_gap_slope_with_log_volume_eV": null, "hydrostatic_bulk_modulus_GPa": 44.0}, "ground_state": {"method": "r²SCAN+rVV10", "program": "dft", "energy_above_hull_meV_per_atom": 14, "band_gap_eV": 2.39, "band_gap_with_spin_orbit_eV": 2.3, "magnetic_order": "none"}, "notes_on_the_results": {"notes": ["With 2% less and more volume (steps of 0.02 in ln V), and the shape and atoms relaxed, the pressure changes by +0.92 and −0.84 GPa, which is a bulk modulus of 44.0 GPa. Each 1% of volume changes a by 0.34%, b by 0.37% and c by 0.25%, and the angles too.", "The r²SCAN+rVV10 gap changes by +36 meV when squeezed and by −54 meV when stretched. Those make no single slope. The squeezed side alone gives a dE/d ln V of −1.80 eV and the stretched side −2.70, and neither counts as a result.", "The least direct gap changes by +30 meV when squeezed and by −47 meV when stretched. Those make no single slope. The squeezed side alone gives a dE/d ln V of −1.48 eV and the stretched side −2.36, and neither counts as a result."]}, "run_times": {"this_property": ["r²SCAN+rVV10 relaxation in a fixed cell, 9 runs (7 atoms, 294 k-points): from 24 s (3 steps) to 55 s (4 steps) on 16 vCPUs (AMD EPYC), summing to 6.2 min.", "r²SCAN+rVV10 single point with band energies, 3 runs (7 atoms, 4×4×4 k-mesh): from 10 s (bands at 121 k-points) to 12 s (bands at 108 k-points) on 16 vCPUs (AMD EPYC), summing to 33 s.", "Together these used 1.8 vCPU-hours."]}}